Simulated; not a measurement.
{"formula": "Ti6ZnSn", "space_group": "Pm-3", "property": "magnetic moments under pressure", "method": {"name": "r²SCAN, from cells of slightly less and more volume with the shape and atoms relaxed, at 0 K", "program": "dft", "known_error": "In our tests of r²SCAN on three strongly magnetic metals, the net moment's fall with pressure was within 12% of the measured one in two of them, but three times too small in YFe₂, and in 29 crystals whose d ln m/d ln V was 1 or more, another meta-GGA found no magnetic order in half, and typically differed by a factor of two in the rest."}, "notes": ["The values leave out spin–orbit coupling."], "caution": "The crystal's structure or ground state is in some doubt; see the notes after the results.", "values": {"log_moment_slope_with_log_volume": 5.12, "hydrostatic_bulk_modulus_GPa": 111}, "structure": {"cell": {"a": 5.149}, "sites": [["Ti", "6f", 0.244, 0, 0.5], ["Zn", "1a", 0, 0, 0], ["Sn", "1b", 0.5, 0.5, 0.5]], "relaxed_in": "r²SCAN", "starting_structure": "a calculated one from the Open Quantum Materials Database"}, "ground_state": {"method": "r²SCAN", "program": "dft", "energy_above_hull_meV_per_atom": 35, "magnetic_order": "antiferromagnetic"}, "notes_on_the_results": {"notes": ["With 2% less and more volume (steps of 0.02 in ln V), and the shape and atoms relaxed, in the same magnetic order, the pressure changes by +2.30 and −2.12 GPa, which is a bulk modulus of 111 GPa.", "The integral of the spin density's size, which is 0.40 μB per atom, changes by −10.46% when squeezed and by +10.02% when stretched, so d ln m/d ln V is 5.12.", "The remaining notes are on the crystal's structure and ground state.", "DFT often gives a metal weak moments that the real one lacks, so this one's may not be real.", "In its magnetic order, a distortion strains the crystal by up to 0.3%, which is averaged out in the structure that is given."]}, "run_times": {"this_property": ["r²SCAN relaxation in a fixed cell, 6 runs (16 atoms, 320 k-points, spin-polarised): from 42 s (1 step) to 1.9 min (5 steps) on 16 vCPUs (AMD EPYC), summing to 8.7 min."]}}